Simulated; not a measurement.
{"title": "First ligand exchange, on amorphous SiO₂ with 4.1 OH per nm²: SiH₃(NsBu₂) binds at O–H and loses NsBu₂ as HNsBu₂", "sort": "first ligand exchange", "process": "Steps of this sort occur in a precursor's half-cycle of atomic layer deposition. These molecules and this surface are one of many combinations that were calculated for comparison, and need not be a working process.", "equation": "O–H* + SiH₃(NsBu₂) → O–SiH₃* + HNsBu₂", "notation": "A star marks what is bound to the surface. NsBu₂ is di-sec-butylamido.", "surface": "amorphous SiO₂ with 4.1 OH per nm²", "molecules": ["SiH₃(NsBu₂), (di-sec-butylamino)silane (DSBAS)", "HNsBu₂, di-sec-butylamine"], "series": [{"series": "on several surfaces: SiH₃(NsBu₂) binds at X–H and loses NsBu₂ as HNsBu₂", "what_changes": "the surface", "here": "amorphous SiO₂ with 4.1 OH per nm²"}, {"series": "on amorphous SiO₂ with 4.1 OH per nm²: SiH₃L binds at O–H and loses L as HL", "what_changes": "the ligand L", "here": "NsBu₂"}, {"series": "on amorphous SiO₂ with 4.1 OH per nm²: SiH₃(NsBu₂) binds at O–H and loses L as HL", "what_changes": "which ligand L reacts", "here": "NsBu₂"}], "method": {"slab": "The slab was cut from a glass that the learned potential PET-MAD-S 1.6 quenched from the melt, and that r²SCAN+rVV10 relaxed to zero stress. Its lower part is held, and the cut bonds there are capped with H or OH. That potential chose which silanols to condense, and annealed the top, and r²SCAN+rVV10 then chose among several forms. This is one patch of 1.5 nm² of one glass, whose sites differ from each other and from other patches'. It has strained small rings, and hollows about 5 Å deep. For this record DFT relaxed all but the 34 held atoms of the slab's 101 (Si₂₉H₁₂O₆₀), in a periodic cell of 12.05 by 12.04 Å at 91° (1.45 nm²) that is 27.5 Å high. Any DFT that went into making the slab beforehand, as for its lattice constants, was done in our DFT code, another plane-wave PAW code.", "dft": "Plane-wave PAW DFT in VASP 6.6.1, with a cutoff of 500 eV, the Γ point alone, Gaussian smearing of 0.01 eV and a dipole correction. Each gas is one molecule in a box, at the same cutoff. The PAW datasets are VASP's C_GW_new, H_GW, N_GW_new, O_GW_new and Si, whose projectors are applied in real space on slabs. Structures were converged on r²SCAN+rVV10's own forces, to 0.03 eV/Å unless a doubt says otherwise, by our optimiser, in which a learned potential only chooses the next point. Each energy is then a single point from a fresh start, with its total moment held at a whole number. Where a closed shell on a slab had orbitals that polarise easily, or a narrow gap, a start with opposed moments was tried too, and a triplet if that won, if the gap was narrow or, in r²SCAN+rVV10, if one atom had filled and empty levels close together. A molecule with a small gap was tried at other total moments. Other methods began from r²SCAN+rVV10's moments, and on a slab kept an open shell's total. The lowest state is given, and that search can miss a lower one. The values in HSE06-D3(BJ), rev-vdW-DF2 and RPBE are such single points on r²SCAN+rVV10's structures, and not those methods' own minima or saddles. RPBE has no dispersion term, so can put a state that dispersion binds, as it does a large adsorbed molecule, far too high. Short launches in RPBE start each run, seed its spins, and print the charges of r²SCAN+rVV10's orbitals, which they then hold still. Their energies and forces, of which VASP can warn, aren't used.", "search": "Paths were searched with the potential PET-MAD (PET-MAD-S 1.6, learned from r²SCAN without spin), with D3(BJ) added. From 7 choices of reacting atoms it relaxed 337 poses with the bonds half made, tried to climb from 35 of them to saddles, and drove the bonds from 20 other starts, and found 49 paths, repeats included. The choices were of these sorts: at an OH bonded to one Si, with that group's own hydrogen; at an OH bonded to one Si, whose proton is passed on by an OH bonded to one Si. A second learned potential made 186 further searches for saddles and relaxed 200 poses of the adsorbed gas. 6 of the lowest paths were then tried in DFT. The record gives one that runs downhill from the gas if there is one, and otherwise the lowest, preferring those without side reactions. Each saddle has a negative curvature in DFT, and was followed down on both sides. A lower path, or another reaction altogether, may exist. Any barrier between the gas and the path's start wasn't searched for in DFT.", "clusters": "A value “on a cluster” is the slab's in HSE06-D3(BJ), plus the named method's less HSE06-D3(BJ)'s on C8H25NOSi2, which is cut from each structure around the reacting atoms, with H on its 3 cut bonds. A gas is its own cluster. Those runs are PySCF's, all-electron and scalar-relativistic (X2C), with density fitting and no counterpoise correction. The functionals are in x2c-TZVPPall with added diffuse functions, and the VV10 and rVV10 terms are evaluated on densities that were converged without them. Whatever the cluster leaves out, such as most of a molecule's binding by dispersion, stays the hybrid's. As a test of the cut, the change from r²SCAN+rVV10 to HSE06-D3(BJ) in the barrier differs by 0.02 eV between cluster and slab, or 14% of that value. In six other cases, ωB97M-V's values on a cluster lay a mean 0.07 eV (6%) from its values on the whole slab in our DFT code, mostly binding more, and 0.19 eV (25%) for one adsorption.", "zero_point_terms": "They are harmonic, from the vibrations of 12 atoms at and around the reacting bonds, with all the others held. Each is for r²SCAN+rVV10's own states, and needn't suit a method whose value is between others. None is given for a value whose free molecule isn't wholly among those atoms. DFT's are from central differences of 0.03 Å, which soften the turning of an X–H, so that a free H₂'s or HF's reads up to about 200i cm⁻¹. "}, "known_errors": ["This sort of step missed our check against measurements. Against 4 measured apparent activation energies, of silanes with silica's OH and of water with Al–CH₃, with zero-point terms added, r²SCAN+rVV10 was off by 0.27 eV on average (31% of their mean size), and too low in 2. On the same structures the error was 0.26 eV (30%) in HSE06-D3(BJ), 0.28 eV (33%) in rev-vdW-DF2, 0.48 eV (56%) in RPBE. Of 5 differences over 0.3 eV between those cases, r²SCAN+rVV10 had the right sign in 3, and was off by 0.45 eV (55%) on average. One reference was measured in supercritical CO₂, and one is our slope through two measured rates. No barrier of a metal precursor, or on a nitride, was checked. As a rough test of energies, one molecule's ligand exchanges in r²SCAN+rVV10 released this share of a whole cycle's measured heat, which includes the film's condensation: 72% for Al₂O₃. These checks, and any counts of repeated searches, are from calculations in our DFT code, another code. On our DFT code's structures for 81 cases, VASP's barriers and energies differed from that code's by a mean 0.016 eV in r²SCAN+rVV10 (1.4% of their mean size), by 0.009 eV or less in HSE06-D3(BJ) and RPBE (under 1%), and by 0.031 eV in rev-vdW-DF2 (3%). In the 38 quickest of 64 cases that were repeated whole, r²SCAN+rVV10's values differed by a median 0.013 eV (1%). But three of those searches ended with another path or site, and had values up to fourfold, or 1.5 eV, apart.", "In 97 random steps of this kind, searched with one potential, a second search with twice the tries found a path more than 0.1 eV lower, or one with no barrier, in 16, where barriers averaged 0.9 eV. Three slower ones hadn't ended, and neither search can find a mechanism that wasn't among its routes.", "In our DFT code, a finer k-mesh moved barriers and reaction energies by under 0.01 eV on average (under 1%), and by 0.17 eV at most.", "Energies are electronic ones, extrapolated to no smearing, with no zero-point, thermal or entropy terms and no spin–orbit coupling. They hold for this slab and coverage, and the slab's size wasn't varied for this case."], "reacting_bonds": {"site_and_mechanism": "at an OH bonded to one Si, with that group's own hydrogen", "bonds_to_form": ["H99–N110", "Si102–O98"], "bonds_to_break": ["O98–H99"], "bonds_free_to_break_or_stay": ["Si102–N110"]}, "outcome": "Three saddles were found on the path. The path's largest rise is from the path's end to the products apart.", "values": [{"quantity": "barrier", "definition": "The energy of saddle 3 less that of intermediate 2. It's the path's largest rise from a minimum to a later saddle. In RPBE, another of the path's saddles or minima gives a larger value, which is the one given.", "eV": {"r²SCAN+rVV10": 0.11, "HSE06-D3(BJ)": 0.12, "rev-vdW-DF2": 0.14, "RPBE": 0.27, "ωB97M-V on a cluster": 0.13}, "agreement": "The slab's 3 methods with dispersion span 0.03 eV, or 27% of r²SCAN+rVV10's value.", "zero_point_term_to_add_eV": {"r²SCAN+rVV10": -0.02}}, {"quantity": "saddle's energy from the gas", "definition": "The energy of saddle 1 less that of the reactants apart. It's negative where the saddle lies below the gas's level. In rev-vdW-DF2 and RPBE, another of the path's saddles or minima gives a larger value, which is the one given.", "eV": {"r²SCAN+rVV10": -1.02, "HSE06-D3(BJ)": -1.05, "rev-vdW-DF2": -1.0, "RPBE": 0.59, "ωB97M-V on a cluster": -0.98}, "agreement": "The slab's 3 methods with dispersion agree on the sign, and span 0.05 eV, or 5% of r²SCAN+rVV10's value. RPBE, without dispersion, has the opposite sign to r²SCAN+rVV10."}, {"quantity": "reverse barrier", "definition": "The energy of saddle 1 less that of the path's end. It's the largest such rise on the way back from the path's end. In rev-vdW-DF2 and RPBE, another of the path's saddles or minima gives a larger value, which is the one given.", "eV": {"r²SCAN+rVV10": 0.37, "HSE06-D3(BJ)": 0.42, "rev-vdW-DF2": 0.29, "RPBE": 0.56, "ωB97M-V on a cluster": 0.53}, "agreement": "The slab's 3 methods with dispersion span 0.13 eV, or 35% of r²SCAN+rVV10's value.", "zero_point_term_to_add_eV": {"r²SCAN+rVV10": -0.14}}, {"quantity": "largest rise", "definition": "Each method's own largest rise from one state to a later one, between the reactants and the products, among the states that it calculated. In r²SCAN+rVV10 it's from the path's end to the products apart.", "eV": {"r²SCAN+rVV10": 0.68, "HSE06-D3(BJ)": 0.77, "rev-vdW-DF2": 0.63, "RPBE": 0.59, "ωB97M-V on a cluster": 0.79}, "agreement": "The slab's 3 methods with dispersion span 0.14 eV, or 21% of r²SCAN+rVV10's value."}, {"quantity": "adsorption energy", "definition": "The energy of the adsorbed complex less that of the reactants apart. It's negative where the gas binds, before it reacts. Only places near the reacting sites were searched.", "eV": {"r²SCAN+rVV10": -1.08, "HSE06-D3(BJ)": -1.12, "rev-vdW-DF2": -1.04, "RPBE": 0.31, "ωB97M-V on a cluster": -1.12}, "agreement": "The slab's 3 methods with dispersion agree on the sign, and span 0.08 eV, or 7% of r²SCAN+rVV10's value. RPBE, without dispersion, has the opposite sign to r²SCAN+rVV10."}, {"quantity": "reaction energy", "definition": "The energy of the products apart less that of the reactants apart. It's negative where the step releases energy. The surface after was relaxed from this path's end, and may not be in its lowest form.", "eV": {"r²SCAN+rVV10": -0.71, "HSE06-D3(BJ)": -0.7, "rev-vdW-DF2": -0.66, "RPBE": -0.77, "ωB97M-V on a cluster": -0.72}, "agreement": "The slab's 3 methods with dispersion agree on the sign, and span 0.05 eV, or 7% of r²SCAN+rVV10's value. RPBE, without dispersion, has the same sign as r²SCAN+rVV10."}, {"quantity": "reaction energy to the lowest product found", "definition": "The same equation's energy, to the lowest product of a separate search over sites and conformers, which a learned potential proposed and DFT relaxed. No path to that product was calculated. This case's series take this value. Its route or site, before it relaxed: at an OH bonded to one Si, with that group's own hydrogen. In it O92 is bonded to Si71 and Si102; Si102 is bonded to H103, H104, H105 and O92.", "eV": {"r²SCAN+rVV10": -0.82, "HSE06-D3(BJ)": -0.86, "rev-vdW-DF2": -0.79, "RPBE": -0.8}, "agreement": "The slab's 3 methods with dispersion agree on the sign, and span 0.07 eV, or 9% of r²SCAN+rVV10's value. RPBE, without dispersion, has the same sign as r²SCAN+rVV10."}, {"quantity": "reaction energy before anything leaves", "definition": "The energy of the path's end less that of the reactants apart.", "eV": {"r²SCAN+rVV10": -1.39, "HSE06-D3(BJ)": -1.47, "rev-vdW-DF2": -1.29, "RPBE": 0.02, "ωB97M-V on a cluster": -1.51}, "agreement": "The slab's 3 methods with dispersion agree on the sign, and span 0.18 eV, or 13% of r²SCAN+rVV10's value."}, {"quantity": "desorption energy of what leaves", "definition": "The energy of the products apart less that of the path's end. It includes the surface's relaxation afterwards, and no barrier to it was searched for.", "eV": {"r²SCAN+rVV10": 0.68, "HSE06-D3(BJ)": 0.77, "rev-vdW-DF2": 0.63, "RPBE": -0.79, "ωB97M-V on a cluster": 0.79}, "agreement": "The slab's 3 methods with dispersion agree on the sign, and span 0.14 eV, or 21% of r²SCAN+rVV10's value. RPBE, without dispersion, has the opposite sign to r²SCAN+rVV10."}], "rate_constants": {"about": "log₁₀ of rates in s⁻¹ over one saddle at one site, by harmonic transition-state theory. Each takes its method's energies, and r²SCAN+rVV10's quantum vibrations of the atoms that the zero-point terms cover, with those under 50 cm⁻¹ raised to that. The spread is that of the methods with dispersion. It isn't the whole error, since tunnelling, other paths, anharmonic motion and the other atoms' entropy are left out. None is given where a barrier is too low for the theory, or from a molecule that the method binds by under 3kT. They haven't been checked against measurements, and aren't rates of growth or etching.", "tables": [{"of": "From intermediate 2 over saddle 3. In RPBE another saddle or minimum gives a larger rise, so there the step is probably slower. The products lie above this saddle, so the whole step can be far slower.", "rates": [{"celsius": 100, "log10_per_second": {"r²SCAN+rVV10": 11.4, "HSE06-D3(BJ)": 11.2, "rev-vdW-DF2": 11.1, "RPBE": null, "ωB97M-V on a cluster": 11.2}, "spread_in_decades": 0.3}, {"celsius": 200, "log10_per_second": {"r²SCAN+rVV10": 11.7, "HSE06-D3(BJ)": 11.6, "rev-vdW-DF2": 11.5, "RPBE": null, "ωB97M-V on a cluster": 11.6}, "spread_in_decades": 0.2}, {"celsius": 300, "log10_per_second": {"r²SCAN+rVV10": 11.9, "HSE06-D3(BJ)": 11.8, "rev-vdW-DF2": 11.7, "RPBE": null, "ωB97M-V on a cluster": 11.8}, "spread_in_decades": 0.2}, {"celsius": 400, "log10_per_second": {"r²SCAN+rVV10": 12.1, "HSE06-D3(BJ)": 12.0, "rev-vdW-DF2": 11.9, "RPBE": null, "ωB97M-V on a cluster": 12.0}, "spread_in_decades": 0.2}]}, {"of": "Backwards from the path's end over saddle 1. The molecule can desorb instead, so this doesn't rank gases by how readily they react. In rev-vdW-DF2 and RPBE another saddle or minimum gives a larger rise, so there the step is probably slower.", "rates": [{"celsius": 100, "log10_per_second": {"r²SCAN+rVV10": 9.0, "HSE06-D3(BJ)": 8.4, "rev-vdW-DF2": 10.6, "RPBE": null, "ωB97M-V on a cluster": 6.9}, "spread_in_decades": 3.7}, {"celsius": 200, "log10_per_second": {"r²SCAN+rVV10": 9.7, "HSE06-D3(BJ)": 9.2, "rev-vdW-DF2": 10.9, "RPBE": null, "ωB97M-V on a cluster": 8.1}, "spread_in_decades": 2.8}, {"celsius": 300, "log10_per_second": {"r²SCAN+rVV10": 10.2, "HSE06-D3(BJ)": 9.8, "rev-vdW-DF2": 11.2, "RPBE": null, "ωB97M-V on a cluster": 8.8}, "spread_in_decades": 2.4}, {"celsius": 400, "log10_per_second": {"r²SCAN+rVV10": 10.5, "HSE06-D3(BJ)": 10.2, "rev-vdW-DF2": 11.4, "RPBE": null, "ωB97M-V on a cluster": 9.3}, "spread_in_decades": 2.1}]}]}, "notes": ["HSE06-D3(BJ)'s exact exchange is on VASP's coarser grid (PRECFOCK = Fast). "], "states": {"about": "All of these are r²SCAN+rVV10's, unless a key names another method. An atom's number is its place in the cell, and a bonded neighbour is any atom within about 1.3 times the sum of the covalent radii, which at a saddle can be a mere contact. Energies count from the surface before the step, with any arriving gas far away. An imaginary wavenumber is from DFT's curvature along a direction that the optimiser's model gave, so its size is roughly a lower limit. Stiff vibrations are the harmonic ones above 1300 cm⁻¹, of the atoms around the reacting bonds alone. A slab's gap and edges are those of the whole thin slab at its k-points, surface states and underside included, so they aren't the material's own. Where a molecule has no bound empty level, its LUMO is a state of its box. The dipole is the whole cell's, and is positive where its positive end is on top. Bader's charges are from VASP's smooth valence density, in basins that critic2 found, and in tests lay up to 0.23 e from those of our DFT code (about 6% of Si's, and 10% of H's). ", "in_order": [{"state": "the surface before the step", "is": "a minimum", "lengths_Å": {"O98–H99": 0.98}, "stiff_vibrations_per_cm": [3450], "bonded_neighbours_Å": {"O98": "H99 0.98, Si74 1.59", "H99": "O98 0.98"}, "bader_charges_e": {"O98": -1.51, "H99": 0.71}, "gap_eV": {"r²SCAN+rVV10": 6.2, "HSE06-D3(BJ)": 7.32}, "band_edges_from_the_vacuum_eV": {"r²SCAN+rVV10": {"highest_filled": -8.14, "lowest_empty": -1.94}, "HSE06-D3(BJ)": {"highest_filled": -9.09, "lowest_empty": -1.78}}, "dipole_e_Å": -0.5}, {"state": "the arriving gas", "is": "a molecule of SiC₈H₂₁N", "lengths_Å": {"Si102–N110": 1.72}, "stiff_vibrations_per_cm": [1362, 1401, 2146, 2207, 2223, 2964, 3007], "bonded_neighbours_Å": {"Si102": "H105 1.48, H104 1.48, H103 1.49, N110 1.72", "N110": "C111 1.47, C108 1.48, Si102 1.72"}, "bader_charges_e": {"Si102": 2.73, "N110": -1.54}, "homo_lumo_gap_eV": {"r²SCAN+rVV10": 5.02, "HSE06-D3(BJ)": 5.41}}, {"state": "the adsorbed complex", "is": "a minimum off the path, the lowest that was found with the gas whole, which may lie at another site", "energy_eV": -1.08, "lengths_Å": {"Si102–N110": 1.75, "N110–H99": 1.9, "Si102–H99": 2.5}, "bonded_neighbours_Å": {"H99": "O98 1.00", "Si102": "H105 1.48, H104 1.48, H103 1.48, N110 1.75", "N110": "C111 1.49, C108 1.49, Si102 1.75"}, "bader_charges_e": {"H99": 0.67, "Si102": 2.72, "N110": -1.51, "sum over the atoms from the gas": 0.09}, "gap_eV": {"r²SCAN+rVV10": 4.16, "HSE06-D3(BJ)": 5.02}, "dipole_e_Å": -0.45}, {"state": "the path's start", "is": "a minimum", "energy_eV": -1.05, "lengths_Å": {"H99–N110": 1.66, "Si102–O98": 3.22, "O98–H99": 1.04, "Si102–N110": 1.78}}, {"state": "saddle 1", "is": "a saddle", "energy_eV": -1.02, "lengths_Å": {"H99–N110": 1.35, "Si102–O98": 3.16, "O98–H99": 1.18, "Si102–N110": 1.8}, "angles_deg": {"O98–H99–N110": 170, "Si102–N110–H99": 96, "H99–O98–Si102": 40, "N110–Si102–O98": 53}, "imaginary_wavenumber_per_cm": 611, "bonded_neighbours_Å": {"O98": "H99 1.18, Si74 1.59", "H99": "O98 1.18, N110 1.35", "Si102": "H104 1.47, H105 1.48, H103 1.48, N110 1.80", "N110": "H99 1.35, C108 1.51, C111 1.53, Si102 1.80"}, "bader_charges_e": {"O98": -1.49, "H99": 0.59, "Si102": 2.69, "N110": -1.43}, "gap_eV": {"r²SCAN+rVV10": 5.21, "HSE06-D3(BJ)": 6.1}, "dipole_e_Å": -0.2}, {"state": "intermediate 1", "is": "a minimum", "energy_eV": -1.11, "lengths_Å": {"H99–N110": 1.08, "Si102–O98": 3.09, "O98–H99": 1.61, "Si102–N110": 1.84}, "bonded_neighbours_Å": {"O98": "Si74 1.57", "H99": "N110 1.08", "Si102": "H104 1.47, H105 1.47, H103 1.48, N110 1.84", "N110": "H99 1.08, C108 1.52, C111 1.54, Si102 1.84"}, "bader_charges_e": {"O98": -1.52, "H99": 0.55, "Si102": 2.68, "N110": -1.42}, "gap_eV": {"r²SCAN+rVV10": 5.63, "HSE06-D3(BJ)": 6.69}, "dipole_e_Å": 0.1}, {"state": "saddle 2", "is": "a saddle", "energy_eV": -1.08, "lengths_Å": {"H99–N110": 1.03, "Si102–O98": 2.5, "O98–H99": 2.02, "Si102–N110": 1.87}, "angles_deg": {"O98–H99–N110": 121, "Si102–N110–H99": 99, "H99–O98–Si102": 59, "N110–Si102–O98": 75}, "bonded_neighbours_Å": {"O98": "Si74 1.57", "H99": "N110 1.03", "Si102": "H104 1.47, H105 1.47, H103 1.49, N110 1.87", "N110": "H99 1.03, C108 1.52, C111 1.56, Si102 1.87"}, "bader_charges_e": {"O98": -1.53, "H99": 0.49, "Si102": 2.69, "N110": -1.34}, "gap_eV": {"r²SCAN+rVV10": 5.56, "HSE06-D3(BJ)": 6.6}, "dipole_e_Å": -0.09}, {"state": "intermediate 2", "is": "a minimum", "energy_eV": -1.19, "lengths_Å": {"H99–N110": 1.02, "Si102–O98": 1.91, "O98–H99": 2.29, "Si102–N110": 1.95}, "bonded_neighbours_Å": {"O98": "Si74 1.59, Si102 1.91", "H99": "N110 1.02", "Si102": "H105 1.48, H104 1.49, H103 1.52, O98 1.91, N110 1.95", "N110": "H99 1.02, C108 1.51, C111 1.55, Si102 1.95"}, "bader_charges_e": {"O98": -1.6, "H99": 0.47, "Si102": 2.79, "N110": -1.29}, "gap_eV": {"r²SCAN+rVV10": 4.59, "HSE06-D3(BJ)": 5.41}, "dipole_e_Å": -0.57}, {"state": "saddle 3", "is": "a saddle", "energy_eV": -1.07, "lengths_Å": {"H99–N110": 1.02, "Si102–O98": 1.77, "O98–H99": 2.26, "Si102–N110": 2.18}, "angles_deg": {"O98–H99–N110": 94, "Si102–N110–H99": 102, "H99–O98–Si102": 79, "N110–Si102–O98": 80}, "bonded_neighbours_Å": {"O98": "Si74 1.60, Si102 1.77", "H99": "N110 1.02", "Si102": "H105 1.48, H103 1.50, H104 1.51, O98 1.77, N110 2.18", "N110": "H99 1.02, C108 1.49, C111 1.52, Si102 2.18"}, "bader_charges_e": {"O98": -1.62, "H99": 0.42, "Si102": 2.76, "N110": -1.2}, "gap_eV": {"r²SCAN+rVV10": 4.49, "HSE06-D3(BJ)": 5.32}, "dipole_e_Å": -0.63}, {"state": "the path's end", "is": "a minimum", "energy_eV": -1.39, "lengths_Å": {"H99–N110": 1.02, "Si102–O98": 1.67, "O98–H99": 2.4, "Si102–N110": 3.08}, "bonded_neighbours_Å": {"O98": "Si74 1.61, Si102 1.67", "H99": "N110 1.02", "Si102": "H105 1.47, H103 1.47, H104 1.49, O98 1.67", "N110": "H99 1.02, C108 1.47, C111 1.48"}, "bader_charges_e": {"O98": -1.63, "H99": 0.39, "Si102": 2.77, "N110": -1.14}, "gap_eV": {"r²SCAN+rVV10": 3.41, "HSE06-D3(BJ)": 4.33}, "dipole_e_Å": -0.51}, {"state": "the surface after the step", "is": "a minimum", "lengths_Å": {"Si102–O98": 1.66}, "stiff_vibrations_per_cm": [2228, 2247, 2270], "bonded_neighbours_Å": {"O98": "Si74 1.62, Si102 1.66", "Si102": "H105 1.47, H103 1.48, H104 1.48, O98 1.66"}, "bader_charges_e": {"O98": -1.63, "Si102": 2.77}, "gap_eV": {"r²SCAN+rVV10": 6.18, "HSE06-D3(BJ)": 7.32}, "band_edges_from_the_vacuum_eV": {"r²SCAN+rVV10": {"highest_filled": -7.99, "lowest_empty": -1.82}, "HSE06-D3(BJ)": {"highest_filled": -8.95, "lowest_empty": -1.63}}, "dipole_e_Å": -0.41}, {"state": "the leaving gas", "is": "a molecule of C₈H₁₉N", "lengths_Å": {"H99–N110": 1.02}, "stiff_vibrations_per_cm": [1335, 1345, 1483, 2886, 3013, 3472], "bonded_neighbours_Å": {"H99": "N110 1.02", "N110": "H99 1.02, C111 1.46, C108 1.47"}, "bader_charges_e": {"H99": 0.4, "N110": -1.15}, "homo_lumo_gap_eV": {"r²SCAN+rVV10": 5.01, "HSE06-D3(BJ)": 5.46}}]}, "structures": {"about": "Positions in Å of the reacting groups and the atoms that hold them, with the vacuum along +z. The slab is periodic in its plane, so two bonded atoms may be printed a cell apart. The minima and saddles are r²SCAN+rVV10's.", "the path's start": "Si74 7.35 1.91 14.85; O98 7.09 2.91 16.09; H99 6.11 3.14 16.33; Si102 5.28 3.84 18.58; H103 4.21 3.75 19.60; H104 6.26 2.76 18.85; H105 5.97 5.14 18.68; C106 2.82 0.36 17.48; C107 3.94 1.40 17.46; C108 3.55 2.71 16.76; C109 3.17 2.45 15.31; N110 4.66 3.71 16.92; C111 4.46 5.05 16.25; C112 4.80 5.06 14.76; C113 3.08 5.68 16.48; C114 2.71 5.96 17.93; H115 2.59 -0.03 16.49; H116 1.90 0.78 17.90; H117 3.11 -0.49 18.10; H118 4.22 1.60 18.50; H119 4.83 0.98 16.97; H120 2.66 3.10 17.28; H121 2.42 1.66 15.27; H122 4.04 2.12 14.72; H123 2.74 3.32 14.83; H124 5.20 5.71 16.72; H125 4.02 4.64 14.13; H126 5.73 4.54 14.54; H127 4.94 6.11 14.45; H128 2.30 5.08 16.00; H129 3.10 6.63 15.93; H130 3.48 6.56 18.42; H131 2.58 5.04 18.50; H132 1.77 6.51 17.98", "saddle 1": "Si74 7.34 1.94 14.86; O98 7.06 2.96 16.06; H99 5.97 3.28 16.36; Si102 5.43 3.97 18.57; H103 4.32 3.90 19.55; H104 6.41 2.90 18.86; H105 6.09 5.28 18.63; C106 2.96 0.46 17.58; C107 4.09 1.48 17.50; C108 3.69 2.78 16.78; C109 3.28 2.49 15.34; N110 4.82 3.78 16.88; C111 4.59 5.12 16.19; C112 4.89 5.09 14.69; C113 3.22 5.75 16.45; C114 2.88 6.08 17.89; H115 2.71 0.04 16.61; H116 2.05 0.90 18.00; H117 3.25 -0.37 18.22; H118 4.40 1.71 18.53; H119 4.96 1.05 17.00; H120 2.83 3.20 17.31; H121 2.52 1.70 15.34; H122 4.12 2.15 14.74; H123 2.82 3.36 14.86; H124 5.35 5.78 16.64; H125 4.07 4.68 14.10; H126 5.79 4.54 14.45; H127 5.04 6.13 14.37; H128 2.43 5.13 16.01; H129 3.23 6.68 15.87; H130 3.67 6.68 18.37; H131 2.72 5.19 18.50; H132 1.96 6.67 17.94", "saddle 2": "Si74 7.37 1.95 14.89; O98 7.21 2.98 16.06; H99 5.20 3.07 15.89; Si102 5.78 3.43 18.06; H103 4.81 3.70 19.16; H104 6.32 2.09 18.29; H105 6.73 4.55 18.03; C106 2.37 0.52 17.47; C107 3.61 1.40 17.34; C108 3.32 2.77 16.71; C109 2.66 2.62 15.35; N110 4.63 3.54 16.60; C111 4.55 5.01 16.07; C112 4.72 5.05 14.57; C113 3.31 5.76 16.55; C114 3.23 6.04 18.04; H115 1.99 0.20 16.50; H116 1.57 1.05 17.99; H117 2.61 -0.37 18.05; H118 4.04 1.55 18.33; H119 4.37 0.89 16.73; H120 2.68 3.35 17.38; H121 1.74 2.04 15.45; H122 3.33 2.09 14.66; H123 2.39 3.58 14.91; H124 5.42 5.50 16.51; H125 3.87 4.66 14.02; H126 5.62 4.50 14.25; H127 4.86 6.09 14.27; H128 2.39 5.28 16.19; H129 3.35 6.72 16.01; H130 4.13 6.57 18.38; H131 3.13 5.13 18.64; H132 2.37 6.68 18.26", "saddle 3": "Si74 7.37 1.87 14.86; O98 7.15 2.86 16.09; H99 4.99 3.15 15.46; Si102 6.33 2.92 17.66; H103 5.18 2.54 18.54; H104 7.29 1.90 18.21; H105 6.77 4.26 18.10; C106 2.52 0.57 17.29; C107 3.60 1.38 16.59; C108 3.40 2.90 16.66; C109 2.27 3.28 15.70; N110 4.71 3.54 16.35; C111 4.77 5.04 16.14; C112 4.55 5.39 14.67; C113 3.89 5.85 17.09; C114 4.26 5.75 18.56; H115 1.53 0.71 16.83; H116 2.45 0.85 18.35; H117 2.75 -0.49 17.24; H118 4.57 1.11 17.03; H119 3.66 1.09 15.53; H120 3.14 3.18 17.69; H121 1.38 2.69 15.94; H122 2.56 3.03 14.67; H123 1.98 4.33 15.74; H124 5.80 5.31 16.38; H125 3.54 5.15 14.34; H126 5.26 4.85 14.04; H127 4.72 6.46 14.52; H128 2.83 5.59 16.95; H129 3.98 6.89 16.76; H130 5.28 6.12 18.73; H131 4.22 4.73 18.94; H132 3.58 6.36 19.17", "the path's end": "Si74 7.42 1.82 14.84; O98 7.33 2.79 16.12; H99 4.94 2.80 15.87; Si102 7.20 2.67 17.78; H103 6.36 1.52 18.15; H104 8.59 2.42 18.25; H105 6.74 3.96 18.32; C106 2.11 0.63 17.73; C107 3.37 1.40 17.38; C108 3.14 2.78 16.75; C109 2.30 2.69 15.48; N110 4.47 3.38 16.55; C111 4.60 4.79 16.12; C112 4.56 4.99 14.61; C113 3.62 5.71 16.84; C114 3.83 5.76 18.35; H115 1.55 0.32 16.85; H116 1.44 1.23 18.36; H117 2.36 -0.28 18.29; H118 3.98 1.56 18.28; H119 3.99 0.81 16.69; H120 2.60 3.39 17.48; H121 1.38 2.12 15.64; H122 2.88 2.17 14.70; H123 2.03 3.67 15.10; H124 5.61 5.10 16.45; H125 3.58 4.77 14.19; H126 5.29 4.35 14.11; H127 4.81 6.03 14.36; H128 2.59 5.43 16.60; H129 3.76 6.72 16.42; H130 4.83 6.14 18.58; H131 3.75 4.77 18.80; H132 3.10 6.42 18.83"}, "notes_on_the_results": {"doubts": ["The barrier counts from intermediate 2, in which a bond has already changed, and which lies 0.11 eV below the whole adsorbed gas."]}, "run_times": ["search for the step's paths with the learned potential PET-MAD and D3(BJ) (132 atoms): 7,592 s on 16 vCPUs (AMD EPYC).", "first guesses at the step's saddles with the learned potential PET-MAD and D3(BJ) (132 atoms): 695 s on 16 vCPUs (AMD EPYC).", "searches for saddles and their ends with a learned potential, and not DFT, 3 runs (132 atoms): 38 to 353 s each on one shared H100.", "relaxations with a learned potential, and not DFT, 2 runs (104 to 132 atoms): 35 to 36 s each on one shared H100.", "checks of the proposed structures with the learned potential PET-MAD and D3(BJ), 2 runs (132 atoms): 154 to 547 s each on 8 vCPUs (AMD EPYC).", "search for the lowest product with the learned potential PET-MAD and D3(BJ) (132 atoms): 766 s on 16 vCPUs (Intel Xeon).", "single points of a molecule or a capped cluster in HSE06-D3(BJ), ωB97M-V, r²SCAN+rVV10, in a triple-zeta basis, in PySCF, 4 runs (6 to 31 atoms): 19 to 279 s each on 8 vCPUs (AMD EPYC).", "single points of a molecule or a capped cluster in HSE06-D3(BJ), ωB97M-V, r²SCAN+rVV10, in a triple-zeta basis, in PySCF, 7 runs (37 atoms): 221 to 807 s each on 16 vCPUs (AMD EPYC)."]}